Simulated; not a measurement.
{"molecule": "GaMe2(OPh)", "what": "The cross section and rate for the ionisation of dimethyl(phenoxo)gallium by electrons, with its polarisability, in the gas", "formula": "C8H11GaO", "ligands": {"Me": "methyl", "OPh": "phenoxo"}, "about": "Each species is calculated as one molecule in vacuum, in its lowest form found. Molecules are chosen to fill series, and some have never been made.", "series": ["The ions of MMe2(OPh), in the gas", "The ions of GaMe2X, in the gas"], "method": {"structure": "The lowest form found of the neutral, a singlet, from starts that the learned potential OrbMol-v2 proposed. It was relaxed in ωB97X-D3(BJ), in PySCF.", "cross_section": "The binary-encounter-Bethe (BEB) model of Kim and Rudd (Phys. Rev. A 50, 3954), a formula with no fitted constant, on the binding and kinetic energies of Hartree–Fock orbitals from PySCF 2.15.1. Those are in def2-TZVP. The level with the largest share (98%) of the orbital that ωB97X-D3(BJ)'s ion lacks is moved to ωB97M-V's vertical ionisation energy, as is any that lies above that, and the others keep Hartree–Fock's energies, which are often too deep. The rates depend strongly on those levels, so they're rougher than the peak. It's the total over all the ions that a collision gives, but leaves out excitation followed by autoionisation. Orbitals of like energies are listed together. Atoms beyond Ne have that basis uncontracted, and SBKJC core potentials, after Huo and Kim (Chem. Phys. Lett. 319, 576). Ionisation from those cores is left out.", "on_G₀W₀'s_levels": "The same sum, on ωB97X-D3(BJ)'s orbitals in that basis, with their binding energies from PySCF's G₀W₀ (density-fitted, by analytic continuation), and with no level moved. Each estimates a band of the photoelectron spectrum, without spin–orbit coupling, though beyond about 20 eV a real band often breaks up into satellites. Levels that DFT puts deeper than 40 eV only keep DFT's energies, and are marked so. A level's make-up is Löwdin's, in the free atoms' orbitals.", "dipole_and_polarisability": "ωB97M-V without its VV10 term, in PySCF, with all electrons in x2c-TZVPPall and diffuse functions. The polarisability is the electronic part alone, from the dipole in small static fields."}, "checks_against_measurements": ["On 13 measured peak cross sections of main-group molecules (etchants, CO2 and halides of Si, Ga, Ge and Sn), BEB on Hartree–Fock's levels is off by a mean of 1.54 Å² (20.6%), and it misses the limits that were set beforehand (20% in values, 50% in their differences, and 85% of those with the right sign). Its mean signed error is -9.8%, and its largest is 3.71 Å². Its differences between related molecules are 38% off, and 10 of the 11 that are clearly not zero have the right sign. On those 13, BEB on G₀W₀'s levels is off by 22.7%, and misses the limits too. On 7 more (alcohols, oxides of nitrogen and C2H2), which are too few to judge, the two are off by 12.5% and 20.6%, or 16.1% and 19.5% with a rough value for SiMe4.", "The rates, and the cross sections away from the peak, aren't checked.", "On 240 measured photoelectron bands up to 20 eV, of 50 small closed-shell molecules with no metal (matched in order), G₀W₀ is off by a mean of 0.24 eV (1.6%) and at most 1.0 eV, which passes the limit of 3% that was set beforehand. On 58 measured first bands of closed shells, many with heavy atoms, G₀W₀ is off by a mean of 0.15 eV (1.3%) and at most 0.5 eV, which passes the limit of 3% that was set beforehand. Radicals' aren't checked.", "On 16 measured polarisabilities (of hydrides, halides, three metallocenes and OsO4), ωB97M-V is off by a mean of 0.31 Å³ (3.6%), which passes the limit of 6% that was set beforehand, as do its trends. It had no case like this one, so this counts as unchecked."], "vertical_ionisation_energy_eV": {"ωB97M-V": 8.01, "PBE0-D3(BJ)": 7.92, "r²SCAN-D4": 7.86, "B2GP-PLYP-D3(BJ)": 8.09}, "Hartree–Fock_orbitals_[binding_eV,kinetic_eV,electrons]": [[8.2, 34.6, 2, "moved to the ionisation energy"], [9.0, 27.9, 2], [10.9, 36.0, 2], [12.1, 53.5, 2], [12.6, 36.5, 2], [13.3, 35.8, 2], [13.9, 39.7, 4], [14.9, 27.1, 6], [15.1, 25.8, 2], [15.7, 36.6, 4], [16.3, 36.6, 2], [17.2, 41.0, 2], [17.8, 40.0, 2], [18.9, 35.0, 2], [21.7, 44.4, 2], [22.4, 38.9, 2], [25.2, 37.9, 4], [26.7, 48.4, 2], [27.3, 42.1, 2], [30.7, 58.3, 2], [31.8, 342.2, 10], [36.6, 77.7, 2], [123.0, 166.7, 6], [179.0, 88.6, 2], [305.6, 435.9, 16], [558.8, 794.4, 2]], "BEB_cross_section_Å²": {"10 eV": 0.617, "12 eV": 1.51, "15 eV": 3.37, "20 eV": 8.01, "30 eV": 14.9, "50 eV": 21.0, "70 eV": 22.4, "100 eV": 22.0, "200 eV": 17.8, "500 eV": 10.7, "1000 eV": 6.58}, "its_peak": {"eV": 76, "Å²": 22.5}, "BEB_rate_coefficient_for_Maxwellian_electrons_m³_per_s": {"kT = 2 eV": {"value": 8.2e-16, "with_the_methods'_highest_and_lowest_ionisation_energies": [8e-16, 8.7e-16]}, "kT = 3 eV": {"value": 5.4e-15, "with_the_methods'_highest_and_lowest_ionisation_energies": [5.3e-15, 5.5e-15]}, "kT = 5 eV": {"value": 3.1e-14, "with_the_methods'_highest_and_lowest_ionisation_energies": [3.1e-14, 3.1e-14]}, "kT = 10 eV": {"value": 1.5e-13, "with_the_methods'_highest_and_lowest_ionisation_energies": [1.5e-13, 1.6e-13]}}, "on_G₀W₀'s_levels": {"G₀W₀_levels_[binding_eV,kinetic_eV,electrons,make-up]": [[8.1, 40.0, 2, "78% C 2p"], [9.0, 30.0, 2, "98% C 2p"], [10.3, 42.5, 2, "66% C 2p"], [10.5, 55.0, 2, "51% O 2p, 33% C 2p"], [11.5, 42.0, 2, "59% C 2p, 30% O 2p"], [12.3, 41.4, 4, "61% C 2p, 23% H 1s"], [12.8, 34.1, 2, "70% C 2p"], [13.8, 31.7, 2, "56% C 2p, 31% H 1s"], [14.1, 36.4, 2, "59% C 2p, 20% O 2p"], [14.2, 27.3, 6, "59% C 2p, 35% H 1s"], [14.2, 32.7, 2, "69% C 2p, 25% H 1s"], [14.8, 35.9, 2, "55% C 2p, 23% H 1s"], [15.2, 41.1, 2, "79% C 2p"], [16.0, 40.3, 2, "38% C 2p, 21% H 1s"], [17.0, 36.7, 2, "48% C 2p"], [19.0, 46.5, 2, "46% C 2p, 26% C 2s"], [19.6, 39.7, 2, "51% C 2p, 29% C 2s"], [22.1, 45.8, 2, "49% C 2s, 36% H 1s"], [22.3, 54.0, 2, "47% C 2s, 35% H 1s"], [22.7, 56.4, 2, "50% C 2s, 29% C 2p"], [23.3, 43.1, 2, "59% C 2s, 27% C 2p"], [26.0, 51.3, 2, "64% C 2s, 20% C 2p"], [26.0, 339.1, 10, "95% Ga 3d"], [30.6, 73.0, 2, "59% O 2s"], [105.2, 165.6, 6, "100% Ga 3p", "DFT's"], [156.0, 87.9, 2, "99% Ga 3s", "DFT's"], [279.6, 435.4, 16, "99% C 1s", "DFT's"], [522.5, 793.8, 2, "100% O 1s", "DFT's"]], "BEB_cross_section_Å²": {"10 eV": 0.535, "12 eV": 1.6, "15 eV": 4.15, "20 eV": 9.65, "30 eV": 17.5, "50 eV": 24.0, "70 eV": 25.4, "100 eV": 24.8, "200 eV": 19.9, "500 eV": 11.9, "1000 eV": 7.34}, "its_peak": {"eV": 74, "Å²": 25.4}, "BEB_rate_coefficient_for_Maxwellian_electrons_m³_per_s": {"kT = 2 eV": 8.9e-16, "kT = 3 eV": 6.2e-15, "kT = 5 eV": 3.6e-14, "kT = 10 eV": 1.8e-13}, "agreement": "Its first level, at 8.12 eV, is 1% above ωB97M-V's vertical ionisation energy. Its peak is 13% above that on Hartree–Fock's levels, and its rate at kT = 3 eV is 14% above theirs."}, "in_ωB97M-V": {"dipole_moment_D": 2.4, "mean_polarisability_Å³": 18.9}, "atoms_in_ωB97X-D3(BJ)_Å": "Ga 0.000 0.000 0.000; C -0.941 -1.657 0.414; H -0.259 -2.506 0.570; H -1.548 -1.522 1.323; H -1.634 -1.905 -0.405; C 1.888 0.494 -0.085; H 2.032 1.357 -0.752; H 2.248 0.782 0.915; H 2.508 -0.346 -0.434; C -1.165 3.213 -1.849; C -0.798 4.533 -2.107; C -0.069 5.268 -1.168; C 0.286 4.665 0.040; C -0.081 3.345 0.309; C -0.805 2.604 -0.637; O -1.184 1.324 -0.393; H -1.737 2.632 -2.577; H -1.085 4.994 -3.057; H 0.216 6.303 -1.375; H 0.853 5.228 0.788; H 0.183 2.878 1.263", "run_times": ["ωB97X-D3(BJ) relaxations of a neutral species, with its vibrations, and its single points in four functionals and with spin–orbit coupling, and its ions at that structure, its Hartree–Fock orbitals and its dipole in small fields, in PySCF (21 atoms): 1,428 s on 8 vCPUs (AMD EPYC).", "ωB97X-D3(BJ) single points of a neutral and its cation, with the neutral's Hartree–Fock orbitals and G0W0 levels, in PySCF (21 atoms): 391 s on 8 vCPUs (Intel Xeon)."]}